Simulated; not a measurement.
{"formula": "Mg2Ni3Zn", "space_group": "R-3m", "property": "electric field gradients and quadrupole couplings", "method": {"name": "r²SCAN", "program": "our DFT code", "known_error": "In our tests on 74 crystals, 83 quadrupole couplings of various elements lay typically 10% from the measured ones, and within 25% four times in five, though small ones can be far off."}, "notes": ["The gradients are for atoms at rest. Vzz is the tensor's principal value of largest size. A coupling is the size of eQVzz/h, for the isotope's tabulated quadrupole moment Q (Stone, IAEA, INDC(NDS)-0833, 2021).", "The gradient at Ni is less sure than the known error says. In our repeats of gradients over 0.3 × 10²¹ V/m² that passed our other checks, our DFT code's and VASP's sizes differed by over a quarter at 17 of 48 sites of Ni and 12 of 44 of Ir, against 4% of all others."], "caution": "Some of these results are doubtful; see the notes after them.", "values": {"sites": {"Mg": {"Vzz_1e21_V_per_m2": -0.44, "asymmetry": 0.0, "isotope": "25Mg", "quadrupole_coupling_size_MHz": 2.12, "highest_NQR_line_MHz": 0.635}, "Ni": {"Vzz_1e21_V_per_m2": -4.9, "asymmetry": 0.26, "isotope": "61Ni", "quadrupole_coupling_size_MHz": 19.2, "highest_NQR_line_MHz": 9.7}, "Zn": {"Vzz_1e21_V_per_m2": -8.43, "asymmetry": 0.0, "Vzz_axis": "along c", "isotope": "67Zn", "quadrupole_coupling_size_MHz": 24.9, "highest_NQR_line_MHz": 7.46}}}, "structure": {"cell": {"a": 4.91, "c": 11.592}, "sites": [["Mg", "6c", 0, 0, 0.3767], ["Ni", "9d", 0.5, 0, 0.5], ["Zn", "3a", 0, 0, 0]], "relaxed_in": "r²SCAN", "starting_structure": "a calculated one from the Alexandria database"}, "ground_state": {"method": "r²SCAN", "program": "our DFT code", "energy_above_hull_meV_per_atom": 5, "magnetic_order": "none"}, "notes_on_the_results": {"notes": ["At Mg and Ni, a coarser mesh of k-points may change the gradient by up to a quarter, or by 0.04 × 10²¹ V/m² where it is small."]}, "run_times": {"this_property": ["Our DFT code, r²SCAN single point with electric field gradients (6 atoms, 17×17×17 k-mesh): 13 s on 16 vCPUs (AMD EPYC).", "Our DFT code, r²SCAN single point with electric field gradients (6 atoms, 13×13×13 k-mesh): 19 s on 4 vCPUs (AMD EPYC).", "Together these used 4.7 vCPU-minutes."]}}